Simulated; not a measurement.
{"series": "Co(CO)* → Co* + CO* on CoSi₂(111)", "what_changes": "the layer that covers the face", "about": "These values are gathered from the members' own records, and the series may have further members that aren't given here. A pair of members is compared in the methods that have both. The methods disagree on it if two put it in opposite orders, each by more than any stated margin, and it's otherwise too close to tell if one is within that margin. Signs are counted likewise. A percentage is null where the mean size is within the margin. Agreement between methods doesn't show that they're right.", "quantities": [{"quantity": "the top above the reactants, in eV", "methods_and_checks": ["Plane-wave PAW DFT. rev-vdW-DF2 made the structures and vibrations, from starts that learned potentials proposed, and r²SCAN+rVV10, optB88-vdW and RPBE are single points on those structures. optB88-vdW is close kin to rev-vdW-DF2, so their agreement shows little. RPBE has no dispersion, so it binds large fragments too weakly, to the slab and to each other. A star marks what is adsorbed. Energies are electronic, with no zero-point energy unless they say so. PET-MAD ran with D3 dispersion. A covered cell keeps its whole layer, and no barrier to getting through that is counted. Against 15 barriers of small molecules on Ru, Rh, Ir and NiAl, derived from measurements (three are those of functionals that match molecular beams, one of them RPBE), the mean absolute error was 0.41 eV (46% of the mean size) in rev-vdW-DF2, 0.50 (55%) in r²SCAN+rVV10, 0.35 (39%) in optB88-vdW and 0.16 (18%) in RPBE. On average rev-vdW-DF2 put the 7 from the gas 0.56 eV (77%) too low, the 5 splittings on the surface 0.29 eV (31%) too low and the 3 recombinations 0.28 eV (22%) too high. In rev-vdW-DF2, 29 differences between them of over 0.2 eV (0.87 on average) were 58% off, and 86% had the right sign. So rev-vdW-DF2 missed our pass mark (0.2 eV and 25%, with differences under 50% off and 85% right in sign). RPBE met it. Trends between faces are barely tested. No measured case had a halogen, a precursor or a large ligand, or was on Mo or a silicide. That check is of clean faces. Among spectators only two values were checked, water's binding among O on Ru and CO's barrier to burning among O on Rh (with 0.44 of a layer, against the measured 0.5), and the mean absolute error was 0.18 eV (20% of the mean size) in rev-vdW-DF2, 0.33 (37%) in r²SCAN+rVV10, 0.18 (21%) in optB88-vdW and 0.27 (30%) in RPBE. These are too few for a pass."], "members": [{"member": "none", "rev-vdW-DF2": 1.57, "r²SCAN+rVV10": 1.36, "optB88-vdW": 1.58, "RPBE": 1.61}, {"member": "Co*, 3 in the cell, or 2.7 a nm²", "note": "On the lowest proposed path DFT couldn't converge this step's saddle, so the barrier is only an estimate, which may be too high or too low. Its own record lists doubts.", "rev-vdW-DF2": 0.97, "r²SCAN+rVV10": 1.18, "optB88-vdW": 1.09, "RPBE": 1.24}, {"member": "Si*, 18 in the cell, or 16.1 a nm²", "note": "Its own record lists doubts.", "rev-vdW-DF2": 1.75, "r²SCAN+rVV10": 1.88, "optB88-vdW": 1.81, "RPBE": 1.86}], "agreement": {"margin": 0.05, "all methods but RPBE": {"on_each_member's_sign": {"agree": 3, "disagree": 0}, "on_each_pair's_order": {"agree": 3, "disagree": 0}}, "all methods": {"on_each_member's_sign": {"agree": 3, "disagree": 0}, "on_each_pair's_order": {"agree": 3, "disagree": 0}}, "r²SCAN+rVV10 against rev-vdW-DF2": {"on_each_member's_sign": {"agree": 3, "disagree": 0}, "on_each_pair's_order": {"agree": 3, "disagree": 0}, "mean_difference": 0.0433, "mean_absolute_difference_as_percent_of_the_mean_size": 12.8, "mean_absolute_difference_in_changes_between_members_as_percent_of_their_mean_size": 53.8}, "optB88-vdW against rev-vdW-DF2": {"on_each_member's_sign": {"agree": 3, "disagree": 0}, "on_each_pair's_order": {"agree": 3, "disagree": 0}, "mean_difference": 0.0633, "mean_absolute_difference_as_percent_of_the_mean_size": 4.4, "mean_absolute_difference_in_changes_between_members_as_percent_of_their_mean_size": 14.1}, "RPBE against rev-vdW-DF2": {"on_each_member's_sign": {"agree": 3, "disagree": 0}, "on_each_pair's_order": {"agree": 3, "disagree": 0}, "mean_difference": 0.14, "mean_absolute_difference_as_percent_of_the_mean_size": 9.8, "mean_absolute_difference_in_changes_between_members_as_percent_of_their_mean_size": 29.5}}}]}